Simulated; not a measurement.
{"formula": "Sr4AlNbO8", "space_group": "P2_1/c", "property": "point defect", "of": {"defect": "Ni on Nb's site"}, "method": {"name": "HSE06 supercell at one k-point, with the atoms held where r²SCAN left them after a search in PBEsol, and corrected for its size", "program": "VASP 6.6.1, with our DFT code for the band gap and the permittivities, and pydefect 0.10.1 for the correction", "known_error": "Twelve levels of V to Ni in five semiconductors, none an oxide or halide, lay 0.2 eV too near the valence band on average and up to 0.75; it binds localised holes less deeply than our study in r²SCAN, by up to 2 eV in the widest gaps."}, "notes": ["Charges from +1 to −3 were calculated, in a supercell of 112 atoms whose images lie 9.2 Å apart. There, at one mean-value k-point, away from Γ, VASP relaxed 25 defect structures with PBEsol, and then, with r²SCAN, the best at each charge that the defect held. A relaxation stops, often at its first step in the second functional, once it is predicted to gain under 4 meV more in the first or 8 meV in the second, and that gain is counted. One that runs out of steps may have up to 50 meV left. The size correction (after Kumagai and Oba) uses a static permittivity of 16 to 43 by axis.", "VASP then ran HSE06 on five of the defect's structures and on the perfect cell, with the atoms held. Those are the states that were stable in r²SCAN or might become so, with any other spin that lay lowest in PBEsol but that neither of the two could hold, and the hybrid hasn't tested any other charge. The valence-band top is the perfect cell's highest level, moved by r²SCAN's step from its k-point to the true top, and the gap of 4.6 eV is HSE06's by our DFT code.", "Only the nearest neighbours are listed, so longer bonds may be left out.", "In such a compound of Nb, HSE06's gap may be too wide as well as too narrow, and the levels' depths err with it.", "The remaining notes are on the crystal's structure and ground state.", "In a wide-gap oxide of Ti, V, Nb, Ta, Mo or W, the gap in r²SCAN is typically 0 to 15% below the measured edge of absorption, by our tests."], "caution": "Some of these results are doubtful; see the notes after them.", "values": {"host_band_gap_eV": 4.61, "stable_charges": [1, -1, -2, -3], "transition_levels": [{"charges": "+1/-1", "above_valence_band_eV": 1.07, "below_conduction_band_eV": 3.53}, {"charges": "-1/-2", "above_valence_band_eV": 2.05, "below_conduction_band_eV": 2.55}, {"charges": "-2/-3", "above_valence_band_eV": 2.35, "below_conduction_band_eV": 2.26}]}, "structure": {"cell": {"a": 7.175, "b": 5.821, "c": 19.715, "beta": 97.55}, "sites": [["Sr", "4e", 0.0019, 0.2499, 0.3651], ["Sr", "4e", 0.2115, 0.2205, 0.5463], ["Sr", "4e", 0.3611, 0.7162, 0.7906], ["Sr", "4e", 0.4738, 0.7516, 0.0966], ["Al", "4e", 0.2321, 0.7163, 0.4428], ["Nb", "4e", 0.1609, 0.2406, 0.7111], ["O", "4e", 0.0026, 0.5108, 0.7442], ["O", "4e", 0.049, 0.7099, 0.8747], ["O", "4e", 0.1604, 0.699, 0.0219], ["O", "4e", 0.2526, 0.0844, 0.9431], ["O", "4e", 0.2885, 0.0333, 0.1617], ["O", "4e", 0.2964, 0.5097, 0.1786], ["O", "4e", 0.3212, 0.2239, 0.2948], ["O", "4e", 0.439, 0.6589, 0.9216]], "relaxed_in": "r²SCAN", "starting_structure": "a calculated one from the Materials Project"}, "ground_state": {"method": "r²SCAN", "program": "our DFT code", "energy_above_hull_meV_per_atom": 5, "magnetic_order": "none"}, "notes_on_the_results": {"notes": ["As the Fermi level rises through the gap, the defect's charge goes from +1 to −1, then −2, then −3. (+1/−1) lies 1.07 eV above the valence-band top and 3.53 eV below the conduction-band bottom. It takes more than one electron at once (negative U), and there the charge 0 lies 0.38 eV higher. (−1/−2) lies 2.05 eV above the valence-band top and 2.55 eV below the conduction-band bottom. (−2/−3) lies 2.35 eV above the valence-band top and 2.26 eV below the conduction-band bottom.", "Counting from the valence-band top, the study from r²SCAN's energies, in the same gap, has (+1/0) at 0.95 eV; (0/−1) at 1.03 eV; (−1/−2) at 2.56 eV; (−2/−3) at 2.84 eV. That study's energy at a charge of 0 isn't plain r²SCAN's, whose self-interaction tends to spread a carrier. The trapped hole's energy is taken from its orbital, as calculated in the same structure without that carrier.", "At a charge of −3, with two unpaired electrons and 84% of the atoms' spin on one Ni, it has 6 O at 2.02 to 2.17 Å, where Nb had 6 O at 1.89 to 2.12 Å. At a charge of −2, with one unpaired electron and 75% of the atoms' spin on one Ni, it has 6 O at 1.86 to 2.15 Å, where Nb had 6 O at 1.89 to 2.12 Å. At a charge of −1, it has 6 O at 1.86 to 2.01 Å, where Nb had 6 O at 1.89 to 2.12 Å. At a charge of +1, it has 6 O at 1.85 to 1.97 Å, where Nb had 6 O at 1.89 to 2.12 Å, and lies 0.3 Å off the site, and one O atom has moved 0.9 Å off its site, and two O have formed a bond of 1.47 Å.", "At a charge of +1, HSE06 leaves a force of 1.0 eV/Å, net of any in the perfect cell, on an atom, so that state might gain up to some tenths of an eV by relaxing. With self-interaction taken out, the study in r²SCAN traps a hole 1.03 eV from the valence-band top, at a charge of 0. Methods can differ by half an eV or more on such a carrier, even on one structure.", "At a charge of −3 at least one starting structure didn't settle, or rearranged the whole cell, and is left out. Where Ni has a partly filled d or f shell, its levels are less sure, since its structures and spins come from semilocal functionals, and a hybrid too can misplace such a shell."]}, "run_times": {"this_property": ["Our DFT code, r²SCAN single point (56 atoms, 12 k-points): 9 s on 16 vCPUs (AMD EPYC).", "Our DFT code, HSE06 single point with band energies (56 atoms, 8 k-points, bands at 1 k-point): 3.5 min on 32 vCPUs (Intel Xeon).", "Our DFT code, r²SCAN single point with band energies (56 atoms, 24 k-points, bands at 4 k-points): 17 s on 16 vCPUs (AMD EPYC).", "Our DFT code, r²SCAN DFPT Γ-point phonons, permittivity and Born charges with their ground state (56 atoms, 12 k-points, further k-points of its own for the field's response): 4.1 min on 16 vCPUs (AMD EPYC).", "pydefect, finite-size charge corrections, 37 runs: 2 to 5 s each on 4 vCPUs, summing to 1.7 min.", "Its runs, timed or not, include those on the perfect crystal, and the semilocal search for the defect's structures."]}}